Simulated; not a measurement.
{"formula": "Al4Sb3As", "space_group": "P-43m", "property": "a dopant's or impurity's charge states, levels and formation energy", "of": {"defect": "Mn on Al's site"}, "series": ["Guests on Al's site in Al4Sb3As (P-43m)", "Mn on Al's site in different crystals"], "results": {"r²SCAN+rVV10": {"method": {"name": "r²SCAN+rVV10 supercell at one k-point, searched from several starting structures in PBEsol, corrected for its size, and set against HSE06's band edges", "program": "VASP 6.6.1 for the supercells and the alignment of the band edges, and our DFT code for the host's permittivities, gap in HSE06 and competing phases, with our own scripts for the search, the relaxations and the size correction", "known_error": "As it's run here, against 45 measured levels of 3d metals on a site (19 in Si or Ge), this method was 0.21 eV off on average, or 17% of the gap (101% at worst), and mostly too high, where guessing mid-gap is 24% off. Any that it didn't find in the gap (8) count as at its edge. That missed our pass mark, since it often mistook the change from one guest to another. As it's run here, 30 levels of 3d metals were 0.19 eV from measured ones on average, or 22% of their mean depth, and mostly too high. Any that it didn't find in the gap (1) count as at its edge. The tests of the method as it's run here weren't blind: the calculation, and our rules for which values count, were refined after results on those cases had been seen, though nothing was fitted to them. With earlier builds and no larger supercell, a blind test passed our mark on 28 levels of Ti to Cu, nearly all in tetrahedral semiconductors, whose depths were 0.18 eV from measured ones on average (21% of the mean depth), though both in gaps of over 3.5 eV were 0.8 eV too high. Formation energies were checked only for 8 interstitial 3d metals in Si, and were 0.43 eV (16%) from measured ones on average, and mostly too low.", "formation_energies": "They are VASP's, all raised by 0.02 eV, which is our DFT code's difference from it on single points at a charge of −1, each with its own elements. That is because VASP's PAW files here are lighter."}, "values": {"host_band_gap_in_HSE06_eV": 1.42, "stable_charges": [0, -1], "transition_levels": [{"charges": "0/-1", "above_valence_band_eV": 0.37, "below_conduction_band_eV": 1.05}], "formation_energy_with_fermi_level_at_valence_band_top_eV": {"+1": 1.26, "0": 1.2, "-1": 1.58, "-2": 3.79}, "formation_energy_with_fermi_level_in_mid_gap_eV": 0.86, "growth_for_these_energies": {"favours_the_defect": "most", "chemical_potentials_from_elements_at_0_K_eV": {"Mn": -0.43, "Al": -0.3}, "in_equilibrium_with": ["the phases into which the crystal would decompose, in its place", "solid AlSb from the Materials Project", "solid MnSb from the Materials Project"]}, "unpaired_electrons": {"0": 4, "-1": 5}}, "bader_charges": {"method": "Bader's partition of r²SCAN+rVV10's density in our DFT code, on VASP's structures and spins, in units of e. They are usually much smaller than formal charges.", "by_the_cell's_charge": {"0": {"guest": 0.8, "atom_that_it_replaces": 1.91, "nearest_neighbours": [{"element": "Sb", "count": 3, "mean_charge": -1.56, "in_the_perfect_crystal": -1.87}, {"element": "As", "count": 1, "mean_charge": -1.88, "in_the_perfect_crystal": -2.03}]}, "−1": {"guest": 0.82, "atom_that_it_replaces": 1.91, "nearest_neighbours": [{"element": "Sb", "count": 3, "mean_charge": -1.72, "in_the_perfect_crystal": -1.87}, {"element": "As", "count": 1, "mean_charge": -1.91, "in_the_perfect_crystal": -2.03}]}}}, "second_code": {"method": "Our DFT code repeated the stable states in r²SCAN+rVV10 as single points on VASP's structures and spins, with its own PAW files and its own energies of the elements. It then searched each for a lower electronic state, with the spin free and the atoms held. The structures, the band edges, any change in a larger supercell and any hydrogen-like estimate are taken from the first calculation, so those aren't checked.", "levels_above_valence_band": {"(0/−1)": {"VASP_eV": 0.37, "dft_eV": 0.37, "difference_as_percent_of_the_gap": -0.1}}, "formation_energy_from_the_elements_in_mid_gap": {"VASP_eV": 0.72, "dft_eV": 0.74, "difference_as_percent": 3.1}, "search_by_charge": {"0": "It found no state more than 0.05 eV lower.", "−1": "It found no state more than 0.05 eV lower."}}}, "HSE06": {"method": {"name": "HSE06 supercell at one k-point, with the atoms relaxed from where r²SCAN+rVV10 left them after a search in PBEsol, and corrected for its size", "program": "Our DFT code, after the semilocal runs in VASP 6.6.1, with our own scripts for the search, the relaxations and the size correction", "known_error": "As it's run here, against 45 measured levels of 3d metals on a site (19 in Si or Ge), this method was 0.18 eV off on average, or 16% of the gap (101% at worst), where guessing mid-gap is 24% off. Any that it didn't find in the gap (7) count as at its edge. That missed our pass mark, since it often mistook the change from one guest to another. As it's run here, 30 levels of 3d metals were 0.18 eV from measured ones on average, or 21% of their mean depth. Any that it didn't find in the gap (5) count as at its edge. The tests of the method as it's run here weren't blind: the calculation, and our rules for which values count, were refined after results on those cases had been seen, though nothing was fitted to them."}, "values": {"host_band_gap_eV": 1.42, "stable_charges": [0, -1], "transition_levels": [{"charges": "0/-1", "above_valence_band_eV": 0.15, "below_conduction_band_eV": 1.27}], "capture_of_a_carrier": {"charge_before": 0, "captures": "electron", "zero_phonon_line_eV": 1.27, "relaxation_energy_eV": 0.15, "mean_phonon_energy_meV": 28, "huang_rhys_factor": 5.3, "classical_barrier_to_nonradiative_capture_eV": 2.06, "emission_peak_if_radiative_eV": 1.12, "emission_width_at_300_K_eV": 0.22}}}, "DD-RSH-CAM": {"method": {"name": "DD-RSH-CAM supercell at one k-point, with the atoms relaxed from where r²SCAN+rVV10 left them after a search in PBEsol, and corrected for its size", "program": "Our DFT code, after the semilocal runs in VASP 6.6.1, with our own scripts for the search, the relaxations and the size correction", "known_error": "As it's run here, against 42 measured levels of 3d metals on a site (19 in Si or Ge), this method was 0.23 eV off on average, or 19% of the gap (89% at worst), where guessing mid-gap is 24% off. Any that it didn't find in the gap (7) count as at its edge. That missed our pass mark, since it often mistook the change from one guest to another. It gave no value for 3 more. As it's run here, 27 levels of 3d metals were 0.44 eV from measured ones on average, or 51% of their mean depth. We count that as a miss. Any that it didn't find in the gap (7) count as at its edge. It gave no value for 3 more, which may be the harder ones. The tests of the method as it's run here weren't blind: the calculation, and our rules for which values count, were refined after results on those cases had been seen, though nothing was fitted to them."}, "values": {"host_band_gap_eV": 1.47, "stable_charges": [0, -1], "transition_levels": [{"charges": "0/-1", "above_valence_band_eV": 0.16, "below_conduction_band_eV": 1.32}]}}}, "formation_energy_from_the_elements_in_mid_gap": {"about": "The guest comes from its element at 0 K, and any atom that it replaces returns to its own, so no compound limits their chemical potentials. The Fermi level is in the middle of HSE06's gap, and each method has its own lowest charge there. The elements have r²SCAN's structures and magnetic orders in each method, but for weak moments and moves worth under 0.05 eV, and any change that r²SCAN found in a larger supercell is added in each. Unless it's noted otherwise, the r²SCAN and rev-vdW-DF2 values are VASP's, shifted by our DFT code's difference from it on single points in r²SCAN. The HSE06 value comes from the same code and supercells as its levels, with no dispersion forces. The rev-vdW-DF2 value comes from single points in VASP on r²SCAN's structures and spins, at each charge within 0.5 eV of the lowest in r²SCAN. HSE06's and rev-vdW-DF2's formation energies haven't been checked against measurements. HSE06's value rests on elemental Mn, and a hybrid is poorly suited to a magnetic metal.", "r²SCAN+rVV10": {"program": "VASP, shifted towards our DFT code", "charge": -1, "energy_eV": 0.74}, "HSE06": {"program": "our DFT code", "charge": -1, "energy_eV": 0.09, "by_charge_with_fermi_level_at_valence_band_top_eV": {"0": 0.65, "−1": 0.8}}, "rev-vdW-DF2": {"program": "VASP, shifted towards our DFT code", "charge": -1, "energy_eV": 1.42}, "agreement": {"on_the_sign": "too near zero to tell", "spread_eV": 1.33, "spread_as_percent_of_the_mean_size": 177}}, "explaining_quantities": {"about": "These are for the first supercell, and the charges that came out stable, except those whose energy is only an estimate. Each functional relaxes from the last one's structure, and stops once it's predicted to gain under 8 meV more (16 in r²SCAN, after its first step), so distances may be a few hundredths of an Å off its own minimum, or still the last one's. One k-point can split bonds that should be equal, by as much as 6% for a soft centre in a narrow gap, and so a splitting of that size doesn't show a real distortion. A guest's move off its site may be false too. Orbitals are Kohn–Sham ones at the supercell's one k-point, which misses the band edges, and count from that functional's own valence-band top with no correction for the cell's charge, so they aren't transition levels. The nearest atoms needn't all be bonded.", "host_band_edges_on_r²SCAN+rVV10's_structure_with_the_mean_potentials_aligned": {"r²SCAN+rVV10": {"valence_band_top_eV": 0.0, "conduction_band_bottom_eV": 1.13}, "HSE06": {"valence_band_top_eV": -0.26, "conduction_band_bottom_eV": 1.17}}, "host_static_permittivity_in_r²SCAN_principal_values": [11.3, 11.3, 11.3], "r²SCAN+rVV10": {"moments_and_shares": "within VASP's atomic spheres", "nearest_atoms_of_the_replaced_atom_Å": {"As": [2.51], "Sb": [2.65, 2.65, 2.65]}, "by_charge": {"0": {"nearest_atoms_Å": {"As": [2.49], "Sb": [2.68, 2.68, 2.69]}, "guest_off_its_site_Å": 0.14, "largest_move_of_a_host_atom_Å": 0.12, "the_cell's_moment_μB": 4, "moment_on_the_guest_μB": 4.1, "highest_filled_orbital": {"eV": -0.21, "percent_on_the_guest": 22}, "lowest_empty_orbital": {"eV": 0.08, "percent_on_the_guest": 23}}, "-1": {"nearest_atoms_Å": {"As": [2.52], "Sb": [2.69, 2.69, 2.69]}, "guest_off_its_site_Å": 0.1, "largest_move_of_a_host_atom_Å": 0.11, "the_cell's_moment_μB": 5, "moment_on_the_guest_μB": 4.27, "highest_filled_orbital": {"eV": -0.01, "percent_on_the_guest": 24}, "lowest_empty_orbital": {"eV": 1.67, "percent_on_the_guest": 19}}}}, "HSE06": {"moments_and_shares": "Hirshfeld's and Voronoi's, in our DFT code", "nearest_atoms_of_the_replaced_atom_Å": {"As": [2.51], "Sb": [2.65, 2.65, 2.65]}, "by_charge": {"0": {"nearest_atoms_Å": {"As": [2.52], "Sb": [2.71, 2.72, 2.74]}, "guest_off_its_site_Å": 0.15, "largest_move_of_a_host_atom_Å": 0.15, "the_cell's_moment_μB": 4, "moment_on_the_guest_μB": 4.42, "highest_filled_orbital": {"eV": -0.3, "percent_on_the_guest": 10}, "lowest_empty_orbital": {"eV": 0.26, "percent_on_the_guest": 13}}, "-1": {"nearest_atoms_Å": {"As": [2.55], "Sb": [2.71, 2.71, 2.71]}, "guest_off_its_site_Å": 0.1, "largest_move_of_a_host_atom_Å": 0.14, "the_cell's_moment_μB": 5, "moment_on_the_guest_μB": 4.58, "highest_filled_orbital": {"eV": -0.14, "percent_on_the_guest": 12}, "lowest_empty_orbital": {"eV": 2.02, "percent_on_the_guest": 3}}}}, "DD-RSH-CAM": {"moments_and_shares": "Hirshfeld's and Voronoi's, in our DFT code", "nearest_atoms_of_the_replaced_atom_Å": {"As": [2.51], "Sb": [2.65, 2.65, 2.65]}, "by_charge": {"0": {"nearest_atoms_Å": {"As": [2.55], "Sb": [2.75, 2.77, 2.8]}, "guest_off_its_site_Å": 0.16, "largest_move_of_a_host_atom_Å": 0.2, "the_cell's_moment_μB": 4, "moment_on_the_guest_μB": 4.65, "highest_filled_orbital": {"eV": -0.33, "percent_on_the_guest": 8}, "lowest_empty_orbital": {"eV": 0.33, "percent_on_the_guest": 10}}, "-1": {"nearest_atoms_Å": {"As": [2.58], "Sb": [2.75, 2.75, 2.75]}, "guest_off_its_site_Å": 0.1, "largest_move_of_a_host_atom_Å": 0.17, "the_cell's_moment_μB": 5, "moment_on_the_guest_μB": 4.75, "highest_filled_orbital": {"eV": -0.19, "percent_on_the_guest": 10}, "lowest_empty_orbital": {"eV": 2.08, "percent_on_the_guest": 2}}}}}, "structure": {"host": {"relaxed_in": "r²SCAN+rVV10", "relaxed_by": "our DFT code", "cell": {"a": 6.035}, "sites": [["Al", "4e", 0.2401, 0.2401, 0.2401], ["Sb", "3c", 0, 0.5, 0.5], ["As", "1a", 0, 0, 0]], "starting_structure": "an ordered model of a disordered alloy, made by putting other elements into a structure from the Materials Project or the Crystallography Open Database and relaxing it with the learned potential PET-OMat"}, "defect_in_r²SCAN+rVV10": {"supercell_vectors_Å": [[-6.035, -6.035, 6.035], [-6.035, 6.035, 6.035], [-6.035, 0.0, -12.07]], "the_16_nearest_atoms_from_the_guest_by_charge_Å": {"0": [["As", -1.44, -1.43, -1.44], ["Sb", -1.33, 1.6, 1.69], ["Sb", 1.71, 1.59, -1.32], ["Sb", 1.69, -1.29, 1.65], ["Al", 0.04, -2.83, -2.84], ["Al", -2.85, -2.83, 0.06], ["Al", -2.85, 0.06, -2.84], ["Al", 0.08, 3.17, -2.76], ["Al", 0.04, -2.75, 3.19], ["Al", -2.79, 3.17, 0.11], ["Al", 3.22, -2.78, 0.04], ["Al", -2.85, 0.11, 3.23], ["Al", 3.25, 0.08, -2.84], ["Al", 0.1, 3.21, 3.23], ["Al", 3.24, 3.22, 0.09], ["Al", 3.27, 0.11, 3.26]], "-1": [["As", -1.46, -1.45, -1.45], ["Sb", 1.63, -1.37, 1.65], ["Sb", 1.62, 1.66, -1.36], ["Sb", -1.36, 1.65, 1.64], ["Al", 0.02, -2.85, -2.85], ["Al", -2.86, -2.85, 0.03], ["Al", -2.86, 0.04, -2.85], ["Al", 3.18, -2.82, 0.09], ["Al", 3.18, 0.11, -2.82], ["Al", 0.07, -2.82, 3.19], ["Al", -2.84, 0.11, 3.18], ["Al", 0.09, 3.21, -2.83], ["Al", -2.83, 3.21, 0.1], ["Al", 3.19, 0.05, 3.21], ["Al", 3.19, 3.22, 0.03], ["Al", 0.03, 3.22, 3.21]]}}}, "notes": {"on all the methods": ["Charges from +4 to −2 were calculated, in a supercell of 48 atoms whose images lie 10.5 Å apart. There, at one mean-value k-point, away from Γ, VASP relaxed 50 defect structures with PBEsol, and then, with r²SCAN+rVV10, the best at each charge that the defect held. A relaxation stops, often at its first step in the second functional, once it is predicted to gain under 4 meV more in the first or 8 meV in the second (16 after its first step), and that gain is counted. One that runs out of steps may have up to 50 meV left. The size correction (after Kumagai and Oba) uses a static permittivity of 11.3. Of the structures in PBEsol, 12 began from random distortions, at charges of +1, 0 and −1. Where PBEsol left other forms near the best there, the lowest few were relaxed in r²SCAN+rVV10 too. That stage found no clearly lower state that is counted.", "With r²SCAN+rVV10, VASP also ran the states that are stable or nearly so in a larger supercell, of 96 atoms whose images lie 14.8 Å apart, but at a charge of 0, a carrier that was held in the first cell didn't stay localised there by our test, which can be too strict. So they all keep the first cell's energies, of which that state's is less sure than usual.", "Only the nearest neighbours are listed, so longer bonds may be left out.", "Every value leaves out spin–orbit coupling, which in r²SCAN+rVV10 narrows the host's gap by 0.18 eV (16%).", "The host was relaxed with its symmetry kept. On a coarser k-mesh that both codes took, VASP's gap with the supercell's PAW files differs from our DFT code's in HSE06 by +0.018 eV (+1.3%), and in DD-RSH-CAM by +0.088 eV (+6.0%). The conduction-band bottom is set by our DFT code's gap, so depths below it from VASP's cells would change by as much against VASP's own.", "DD-RSH-CAM's share of exact exchange comes from the electronic permittivity in r²SCAN, and wasn't made self-consistent.", "The search can still miss a lower structure. In 91 settled defects of a random sample, twelve further random starting structures at each charge that they held lowered the least energy at some Fermi level by over 0.1 eV in 11, in r²SCAN's first supercell. The median of those falls was 0.4 eV (17% of the gap), and the largest 1.9 eV. Counting unstable charges too, 27 of 424 states fell by over 0.1 eV. This record's values include no such further random structures.", "These energies are the first supercell's alone, at one k-point. ", "To scale any error here, 0.1 eV is 7% of this crystal's gap in HSE06. The tests and other runs of ours that the methods' notes cite mostly used earlier builds of the programs."], "on r²SCAN+rVV10": ["Aligned by the mean electrostatic potential, HSE06's valence-band top lies 0.26 eV below r²SCAN+rVV10's, and its conduction-band bottom 0.04 eV above r²SCAN+rVV10's, whose gap is 1.13 eV with the supercell's settings. Unless it is said below, a deep level stays put while those edges move, so its depth changes by that edge's shift.", "No positive state was found to be stable in the gap (though the crossing (+1/0) lies only 0.06 eV inside the valence band).", "At a charge of 0, with four unpaired electrons and 91% of the atoms' spin on one Mn, it has 1 As at 2.49 Å and 3 Sb at 2.68 Å, where Al had 1 As at 2.51 Å and 3 Sb at 2.65 Å. At a charge of −1, with five unpaired electrons and 96% of the atoms' spin on one Mn, it has 1 As at 2.52 Å and 3 Sb at 2.69 Å, where Al had 1 As at 2.51 Å and 3 Sb at 2.65 Å.", "These energies put the crystal 26 meV per atom above its competing phases of other formulas, which is within the functional's error, so it is taken as level with them, which narrows the chemical potentials' range or fixes them.", "The following capture's numbers are only for information, and aren't settled, since a carrier didn't stay localised in the larger supercell. At a charge of 0 the defect can capture an electron from the conduction-band bottom, which frees 1.05 eV. The atoms then move, by 2.6 amu^½ Å in mass-weighted distance, and give 0.15 eV to phonons, so the emission peaks at 0.90 eV. Of that relaxation, 0.03 eV is the correction for the cell's size, mostly for the ions' polarisation beyond it. The motion and its forces are only those within the cell. By the forces that set off that motion, the phonons' mean energy is 28 meV, and so the Huang–Rhys factor is 5.4. That makes the band 0.15 eV wide at half its height in the cold, and 0.22 eV at 300 K. The two states' parabolas cross 1.4 eV up, which is the classical barrier to capture without light. Any error in HSE06's gap passes into these energies.", "Where Mn has a partly filled d or f shell, its levels are less sure, since r²SCAN misplaces such a shell.", "No formation energy is given at a charge of +4, where the spin that lay lowest in PBEsol had some of its charge in a band, so that the one that was kept may be an excited state.", "At a charge of −2, where it isn't stable, the last carriers may be the band's own, which only so small a cell holds near the defect.", "The chemical potentials rest on energies at 0 K in r²SCAN+rVV10, by our DFT code, of the elements, the host and any competing phases, each relaxed within its symmetry and searched for lower magnetic states in small cells. Those phases were picked from lists of known and predicted crystals by earlier calculations and learned potentials' estimates, so one may have been missed. Unmeasured cells that seem to be only the host with a little of the guest weren't counted.", "The formation energy depends only on the difference between the two chemical potentials, and other pairs may give the same."], "on HSE06": ["Our DFT code then relaxed the perfect cell and six of the defect's structures in HSE06, on the same lattice but without dispersion forces. The perfect cell's atoms moved by up to 0.01 Å, which gained 0.00 eV, and the defect's structures were given the same moves beforehand. The valence-band top and the gap of 1.42 eV are HSE06's by our DFT code for the crystal's own cell, whose atoms were relaxed likewise, but on a k-mesh and with its symmetry kept. That hardly changed the gap.", "At each structure's end our DFT code searched for a lower electronic state, with the net spin free. The atoms were held in that search, so it can miss a state that is lower only once they have moved. At a charge of +4 it found a state 2.44 eV lower, with a net moment of 0.0 μB, which isn't counted, since a carrier is in a band or a wide orbital there, which gains too much by exchange with itself in so small a cell.", "As the Fermi level rises through the gap, the defect's charge goes from 0 to −1. (0/−1) lies 0.15 eV above the valence-band top and 1.27 eV below the conduction-band bottom. No positive state was found to be stable in the gap (though the crossing (+1/0) lies only 0.26 eV inside the valence band).", "Counting from the valence-band top, the study from r²SCAN+rVV10's energies, in the same gap, has (0/−1) at 0.37 eV.", "At a charge of 0, with four unpaired electrons and 87% of the atoms' spin on one Mn, it has 1 As at 2.52 Å and 3 Sb at 2.71 to 2.74 Å, where Al had 1 As at 2.52 Å and 3 Sb at 2.65 Å. At a charge of −1, with five unpaired electrons and 92% of the atoms' spin on one Mn, it has 1 As at 2.55 Å and 3 Sb at 2.71 Å, where Al had 1 As at 2.52 Å and 3 Sb at 2.65 Å.", "In HSE06 some of the charge is in a band at a charge of −2, so that state is left out.", "The defect's own relaxation in HSE06 gained 0.08 eV at +4, 0.05 eV at +1, 0.03 eV at 0 and 0.01 eV at −1.", "At a charge of 0 the defect can capture an electron from the conduction-band bottom, which frees 1.27 eV. The atoms then move, by 2.6 amu^½ Å in mass-weighted distance, and give 0.15 eV to phonons, so the emission peaks at 1.12 eV. Of that relaxation, 0.03 eV is the correction for the cell's size, mostly for the ions' polarisation beyond it. The motion and its forces are only those within the cell. By the forces that set off that motion, the phonons' mean energy is 28 meV, and so the Huang–Rhys factor is 5.3. That makes the band 0.15 eV wide at half its height in the cold, and 0.22 eV at 300 K. The two states' parabolas cross 2.1 eV up, which is the classical barrier to capture without light. Any error in HSE06's gap passes into these energies. Stiff modes rule the phonons' mean energy, so the Huang–Rhys factor is a lower bound. This isn't the light of a transition within Mn's own d or f shells, which wasn't calculated. This hybrid's light, as it's calculated here, wasn't checked against measurement. In r²SCAN+rVV10 a carrier at a charge of 0 didn't stay localised in the larger supercell. The hybrid wasn't run there, so the first cell's small size may be what holds its own, and this capture's numbers are less sure. This capture's relaxation rests on one k-point in the first supercell, and has no usable check on more. ", "Where Mn has a partly filled d or f shell, its levels are less sure, since its starting structures and spins come from semilocal functionals, and a hybrid too can misplace such a shell."], "on DD-RSH-CAM": ["Our DFT code then relaxed the perfect cell and six of the defect's structures in DD-RSH-CAM, on the same lattice but without dispersion forces. The perfect cell's atoms hardly moved. The valence-band top and the gap of 1.47 eV are DD-RSH-CAM's by our DFT code for the crystal's own cell, whose atoms were relaxed likewise, but on a k-mesh and with its symmetry kept. That hardly changed the gap. DD-RSH-CAM's share of exact exchange falls from 100% at short range to 10% at long range, which is the inverse of the crystal's electronic permittivity, and is half way between at 0.4 Å.", "At each structure's end our DFT code searched for a lower electronic state, with the net spin free. The atoms were held in that search, so it can miss a state that is lower only once they have moved. At a charge of +4 it found a state 4.79 eV lower, with a net moment of 2.0 μB, which isn't counted, since a carrier is in a band or a wide orbital there, which gains too much by exchange with itself in so small a cell.", "No positive state was found to be stable in the gap (though the crossing (+1/0) lies only 0.24 eV inside the valence band).", "Counting from the valence-band top, the study from r²SCAN+rVV10's energies, in HSE06's gap of 1.4 eV, has (0/−1) at 0.37 eV. That puts (0/−1) 1.05 eV below HSE06's conduction-band bottom.", "At a charge of 0, with four unpaired electrons and 86% of the atoms' spin on one Mn, it has 1 As at 2.55 Å and 3 Sb at 2.75 to 2.80 Å, where Al had 1 As at 2.51 Å and 3 Sb at 2.65 Å. At a charge of −1, with five unpaired electrons and 95% of the atoms' spin on one Mn, it has 1 As at 2.58 Å and 3 Sb at 2.75 Å, where Al had 1 As at 2.51 Å and 3 Sb at 2.65 Å.", "In DD-RSH-CAM some of the charge is in a band at a charge of −2, so that state is left out.", "The defect's own relaxation in DD-RSH-CAM gained 0.68 eV at +4, 0.18 eV at +1, 0.11 eV at 0 and 0.05 eV at −1.", "Of that relaxation, 0.03 eV is the correction for the cell's size, mostly for the ions' polarisation beyond it. The motion and its forces are only those within the cell. By the forces that set off that motion, the phonons' mean energy is 28 meV, and so the Huang–Rhys factor is 5.7. That makes the band 0.16 eV wide at half its height in the cold, and 0.23 eV at 300 K. The two states' parabolas cross 2.1 eV up, which is the classical barrier to capture without light. Any error in DD-RSH-CAM's gap passes into these energies. Stiff modes rule the phonons' mean energy, so the Huang–Rhys factor is a lower bound. This isn't the light of a transition within Mn's own d or f shells, which wasn't calculated. This hybrid's light, as it's calculated here, wasn't checked against measurement. In r²SCAN+rVV10 a carrier at a charge of 0 didn't stay localised in the larger supercell. The hybrid wasn't run there, so the first cell's small size may be what holds its own, and this capture's numbers are less sure. This capture's relaxation rests on one k-point in the first supercell, and has no usable check on more. ", "Where Mn has a partly filled d or f shell, its levels are less sure, since its starting structures and spins come from semilocal functionals, and a hybrid too can misplace such a shell."]}, "run_times": ["HSE06 single point, with a search for lower states, in our DFT code, 2 runs (48 atoms): 250 to 352 s each on 8 vCPUs (Intel Xeon).", "HSE06 relaxation, with a search for lower states, in our DFT code, 7 runs (48 atoms): 195 to 2,021 s each on 8 vCPUs (AMD EPYC, Intel Xeon).", "HSE06 band edges of the host in our DFT code, 2 runs (8 atoms): 8 to 31 s each on 16 vCPUs (AMD EPYC, Intel Xeon).", "HSE06 relaxation of the host's own cell in our DFT code (8 atoms): 12 s on 8 vCPUs (Intel Xeon).", "DD-RSH-CAM single point, with a search for lower states, in our DFT code, 2 runs (48 atoms): 455 to 657 s each on 8 vCPUs (Intel Xeon).", "DD-RSH-CAM relaxation, with a search for lower states, in our DFT code, 7 runs (48 atoms): 156 to 1,883 s each on 8 vCPUs (AMD EPYC, Intel Xeon).", "DD-RSH-CAM band edges of the host in our DFT code, 2 runs (8 atoms): 14 to 15 s each on 16 vCPUs (AMD EPYC).", "DD-RSH-CAM relaxation of the host's own cell in our DFT code (8 atoms): 22 s on 8 vCPUs (Intel Xeon).", "HSE06 single point of a reference in our DFT code, 2 runs (1 to 29 atoms): 7 to 716 s each on 8 vCPUs (AMD EPYC).", "r²SCAN+rVV10 single point, with a search for lower states, in our DFT code, 3 runs (48 atoms): 89 to 370 s each on 8 vCPUs (Intel Xeon).", "r²SCAN+rVV10 single point of a reference in our DFT code, 2 runs (1 to 29 atoms): 6 to 79 s each on 8 vCPUs (AMD EPYC, Intel Xeon)."]}